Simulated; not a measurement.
{"formula": "Tl3Ce3ZrSe8", "space_group": "R-3m", "property": "effective masses", "method": {"name": "r²SCAN+rVV10 without spin–orbit coupling or phonons, as the bare bands' conductivity masses, averaged over each edge's carriers at 300 K", "program": "The DFT code and BoltzTraP2 26.3.1", "known_error": "We have no test on magnets or on bands as narrow as its holes', whose masses depend strongly on the functional, and whose real carriers often hop as small polarons."}, "notes": ["A carrier's mass is the harmonic mean over directions.", "The distance to the next band is the least at one k-point, among the states within 0.1 eV of the edge.", "A density-of-states mass is that of one band with both spins which would hold as many carriers.", "Spin–orbit coupling on its heavy atoms can change the masses markedly.", "Spin–orbit coupling splits a degenerate valence top, and can make the holes' density-of-states mass lighter.", "The moments are held in their order, which a real crystal may have lost at 300 K. Another order, even of nearly the same energy, can halve or double a heavy mass.", "Values are capped at 50 mₑ. A heavier mass is only rough, and the interpolation's noise can make it far too light.", "Coordinates of k are in the reciprocal axes of the conventional cell.", "The remaining notes are on the crystal's structure and ground state.", "r²SCAN leaves the 4f electron of trivalent Ce at the Fermi level, which can make an insulator a metal. A partly filled 4f shell has several states in r²SCAN, and a calculation can end in one that is up to 0.1 eV per atom above the lowest.", "Beside the open 4f shell of trivalent Ce, Eu or Yb, the gap in r²SCAN+rVV10 usually opens at the 4f levels, and was 4 to 8 times too narrow in our tests on five oxides.", "r²SCAN+rVV10 can choose the wrong magnetic order, or give one to a crystal that really has none."], "caution": "Some of these results are doubtful; see the notes after them.", "values": {"electron_mass_mₑ": 1.0, "electron_masses_by_direction_mₑ": {"in the ab plane": 0.73, "along c": 6.0}, "electron_density_of_states_mass_mₑ": 0.79, "effective_density_of_conduction_states_at_300_K_per_cm3": 1.8e+19, "conduction_bottom_at": "zone-boundary point k = (0, 0, 1.5)", "distance_to_the_next_conduction_band_of_its_spin_eV": 0.28, "distance_to_the_conduction_bottom_of_the_other_spin_eV": 0.08, "hole_mass_mₑ": "over 50", "hole_masses_by_direction_mₑ": {"in the ab plane": "over 50", "along c": "over 50"}, "hole_density_of_states_mass_mₑ": 22, "effective_density_of_valence_states_at_300_K_per_cm3": 2.6e+21, "valence_top_at": "zone-boundary point k = (0, 0, 1.5)", "distance_to_the_next_valence_band_of_its_spin_eV": 0.0, "distance_to_the_valence_top_of_the_other_spin_eV": 0.66}, "structure": {"cell": {"a": 8.456, "c": 23.006}, "sites": [["Tl", "9d", 0.5, 0, 0.5], ["Ce", "9e", 0.5, 0, 0], ["Zr", "3a", 0, 0, 0], ["Se", "6c", 0, 0, 0.2617], ["Se", "18h", 0.1538, 0.8462, 0.0675]], "relaxed_in": "r²SCAN+rVV10", "starting_structure": "a calculated one from the Alexandria database"}, "ground_state": {"method": "r²SCAN+rVV10", "program": "dft", "energy_above_hull_meV_per_atom": 34, "magnetic_order": "ferromagnetic", "kind_of_order_is_decided_in_this_method": false}, "notes_on_the_results": {"notes": ["Holes, whose edge lies at the zone-boundary point k = (0, 0, 1.5): 120 mₑ in the ab plane and 710 along c, with a harmonic mean of 160. Their density-of-states mass, that of one band with both spins which would hold as many carriers as all their valleys do, is 22.1 mₑ. Two bands of one spin meet at the edge, to within 5 meV. The other spin's edge lies about 0.66 eV lower.", "HSE06 puts the valence top in the other spin, so the holes' masses may differ from these.", "The gap of these bands, 0.51 eV, is well under HSE06's, 1.42, so their edges may be other states than the real ones, or have other shapes.", "The conduction band may be cerium's 4f, which r²SCAN misplaces.", "A check of the slopes at some points suggests that the interpolation makes the holes about 12% too heavy.", "The remaining notes are on the crystal's structure and ground state.", "The magnetic order is undecided, since the lowest states are too close to rank with confidence."]}, "run_times": {"this_property": ["r²SCAN+rVV10 single point with band energies, 5 runs (15 atoms, 108 k-points, spin-polarised): from 67 s (bands at 19 k-points) to 3.9 min (bands at 320 k-points) on 16 vCPUs (Intel Xeon), summing to 15 min.", "BoltzTraP2, band interpolation and Boltzmann transport (15 atoms, 12 bands, 146 irreducible k-points): 5 s on 4 vCPUs (Intel Xeon).", "Together these used 4.0 vCPU-hours."]}}